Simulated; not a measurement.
{"formula": "PtN2", "space_group": "Pa-3", "property": "surface energy and band edges", "of": {"face": "(2 0 1)", "terminations": ["N, with half a plane of Pt at 0.18 Å, N at 0.37 Å, N at 1.08 Å, half a plane of Pt at 1.26 Å, N at 1.44 Å, half a plane of N at 1.79 Å and N at 2.16 Å beneath it as cut", "half a plane of N, with half a plane of Pt at 0.55 Å, 2 N at 1.09 Å, half a plane of Pt at 1.63 Å and 2 N at 2.17 Å beneath it as cut"]}, "method": {"name": "r²SCAN on a slab", "program": "dft"}, "notes": ["The cut isn't flat, but goes round some atoms.", "The cut breaks 23.1 Pt–N (2.08 Å) bonds per nm², for the two new faces together.", "The slab's two sides differ, so its energy and stress are their means, and any pair of numbers is in the order of the terminations.", "The slab is bare and stoichiometric. A learned potential (PET-OMat) chose its cut and starting positions, from which r²SCAN relaxed it, with its middle held.", "The values leave out spin–orbit coupling.", "The remaining notes are on the crystal's structure and ground state.", "The gap in r²SCAN is typically 20 to 30% too narrow, by our tests."], "caution": "Some of these results are doubtful; see the notes after them.", "values": {"mean_surface_energy_J_per_m2": null, "ionisation_energy_eV": null, "electron_affinity_eV": null}, "structure": {"cell": {"a": 4.82}, "sites": [["Pt", "4a", 0, 0, 0], ["N", "8c", 0.4151, 0.4151, 0.4151]], "relaxed_in": "r²SCAN", "starting_structure": "a calculated one from the Open Quantum Materials Database", "slab": {"atoms": 60, "thickness_A": 10.8, "surface_cell": {"a": 4.82, "b": 10.78, "gamma": 90.0}}}, "ground_state": {"method": "r²SCAN", "program": "dft", "energy_above_hull_meV_per_atom": 359, "magnetic_order": "none"}, "notes_on_the_results": {"notes": ["More than 3.5 Å below the face, neighbouring atoms move 1.2 Å against each other as the slab relaxes, so it may no longer be a piece of this crystal. So its figures are unreliable, and none is given as a value.", "The remaining notes are on the crystal's structure and ground state.", "Learned potentials relaxed some other structures of this formula and put them higher, and DFT didn't calculate them, so one may still be lower."], "on_the_method": {"known_error": "None applies, since it gives no value."}}, "run_times": {"this_property": ["The learned potential PET-OMat, first guess at the structure, which DFT may not use (12 atoms): 7 s on 4 vCPUs (AMD EPYC).", "The learned potential PET-OMat, screening and relaxations of candidate slabs, 3 runs (at most 128 atoms): from 1.8 min (1 face) to 14 min (9 faces) on 16 vCPUs (AMD EPYC), summing to 19 min.", "r²SCAN single point, 4 runs: from 10 s (12 atoms, 120 k-points) to 3.0 min (96 atoms, 10 k-points, cell with vacuum) on 4 vCPUs (Intel Xeon), summing to 5.2 min.", "r²SCAN single point, 2 runs (cell with vacuum): 6 s (60 atoms, 144 k-points) and 10 s (96 atoms, 72 k-points) on one H100 GPU.", "r²SCAN single point, 4 runs: from 8 s (12 atoms, 2,016 k-points) to 1.9 min (60 atoms, 72 k-points, cell with vacuum) on 16 vCPUs (AMD EPYC), summing to 4.5 min.", "r²SCAN relaxation in a fixed cell, 2 runs (cell with vacuum): 80 s (60 atoms, 8 k-points, 8 steps) and 2.8 min (36 atoms, 64 k-points, 5 steps) on 4 vCPUs (AMD EPYC).", "r²SCAN relaxation in a fixed cell, 2 runs (60 atoms, cell with vacuum): 6 s (64 k-points, 5 steps) and 6 s (32 k-points, 6 steps) on one H100 GPU.", "r²SCAN relaxation in a fixed cell, 3 runs (cell with vacuum): from 18 s (36 atoms, 16 k-points, 8 steps) to 1.7 min (48 atoms, 48 k-points, 8 steps) on 16 vCPUs, summing to 3.5 min.", "r²SCAN single point with band energies (60 atoms, 144 k-points, bands at 28 k-points, cell with vacuum): 4.8 min on 16 vCPUs (AMD EPYC).", "r²SCAN single point with band energies (12 atoms, 54 k-points, bands at 1 k-point): 5 s on 4 vCPUs (Intel Xeon Platinum 8259CL).", "HSE06 single point with band energies (12 atoms, 5×5×5 k-mesh, bands at 2 k-points): 22 s on 16 vCPUs (AMD EPYC).", "r²SCAN single point with band energies (12 atoms, 5×5×5 k-mesh, bands at 1 k-point): 5 s on 4 vCPUs (AMD EPYC).", "r²SCAN single point, 2 runs: 8 s (12 atoms, 120 k-points) and 34 s (36 atoms, 25 k-points, cell with vacuum) on 4 vCPUs (AMD EPYC).", "r²SCAN single point, 4 runs (cell with vacuum): from 17 s (48 atoms, 15 k-points) to 3.3 min (72 atoms, 96 k-points) on 16 vCPUs (AMD EPYC), summing to 7.3 min.", "HSE06 single point, 2 runs (cell with vacuum): 1.9 min (36 atoms, 25 k-points) and 2.5 min (48 atoms, 15 k-points) on 16 vCPUs (AMD EPYC).", "r²SCAN relaxation in a fixed cell (72 atoms, 48 k-points, cell with vacuum, 8 steps): 4.4 min on 16 vCPUs (AMD EPYC).", "Together these used 14 vCPU-hours and 29 s of an H100.", "These runs were for 3 cuts of its faces together."]}}